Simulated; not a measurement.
{"formula": "PdBe5", "space_group": "F-43m", "property": "electric field gradients and quadrupole couplings", "method": {"name": "r²SCAN", "program": "dft", "known_error": "In our tests on 74 crystals, 83 quadrupole couplings of various elements lay typically 10% from the measured ones, and within 25% four times in five, though small ones can be far off."}, "notes": ["The gradients are for atoms at rest. Vzz is the tensor's principal value of largest size. A coupling is the size of eQVzz/h, for the isotope's tabulated quadrupole moment Q (Stone, IAEA, INDC(NDS)-0833, 2021). A site's number counts its element's sites in the structure's order."], "structure": {"cell": {"a": 5.975}, "sites": [["Pd", "4a", 0, 0, 0], ["Be", "4c", 0.25, 0.25, 0.25], ["Be", "16e", 0.6248, 0.6248, 0.6248]], "relaxed_in": "r²SCAN", "starting_structure": "a calculated one from the Materials Project"}, "values": {"sites": {"Pd": {"Vzz_1e21_V_per_m2": 0.0}, "Be1": {"Vzz_1e21_V_per_m2": 0.0}, "Be2": {"Vzz_1e21_V_per_m2": -0.3, "asymmetry": 0.0, "Vzz_axis": "along ⟨111⟩", "isotope": "9Be", "quadrupole_coupling_size_MHz": 0.379, "highest_NQR_line_MHz": 0.19}}}, "ground_state": {"method": "r²SCAN", "program": "dft", "energy_above_hull_meV_per_atom": 0, "magnetic_order": "none"}, "run_times": {"this_property": ["r²SCAN single point with electric field gradients, 2 runs (6 atoms): 4 s (15×15×15 k-mesh) and 8 s (19×19×19 k-mesh) on 4 vCPUs (AMD EPYC)."]}}